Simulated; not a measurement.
{"property": "core-level binding energies and their shifts (XPS)", "surface": "bare GaAs(110)", "species": "iPrOH (isopropanol), adsorbed whole. Its O is bonded to 1 Ga of the surface.", "structure_from": "r²SCAN+rVV10 in our DFT code relaxed it, after a search with a learned potential. It's the lowest structure found in which the adsorbate stays whole, and its reactions, which may lead lower, weren't searched for. In that functional it lies at -1.15 eV from the clean slab and the free adsorbate.", "series": ["Core levels after adsorption of water and the alcohols, ROH, on bare GaAs(110), changing the group R", "Core levels after adsorption of iPrOH on the bare (110) faces of zinc-blende semiconductors, changing the compound"], "slab": "The slab was cut from the bulk crystal, with 5 atomic layers and a bare, relaxed back. The lowest 2 are held. Here its cell has 30 Ga, 30 As, 3 C, O and 8 H in all, on 1.35 nm², which makes 0.74 of the added species per nm².", "definition": "A binding energy is the energy that takes one electron out of that atom's core shell, with the other electrons relaxed and the nuclei held, as in the main line of an X-ray photoelectron spectrum (XPS). It counts from the clean face's vacuum level, with the substrate's own lines held where they are on the clean face, as spectra are aligned in practice. A measured spectrum counts from the sample's Fermi level, and so lies several eV lower, so it's the distances between the lines here, the substrate's included, that compare with one. A shift is this line less the other, so that a positive one is a higher binding energy. Its initial-state part is the change in the depth of the shell's Kohn–Sham level without a hole, and its final-state part is the rest, which is negative where the hole is better screened. Satellites, multiplets and vibrations are left out.", "method": "Plane-wave PAW DFT in VASP 6.6.1, in r²SCAN, HSE06 and PBEsol, all on that one structure, with a cutoff of 450 eV, real-space projectors, Gaussian smearing of 0.05 eV, a shifted 2×2 mesh, and the Coulomb kernel cut off across the vacuum. The PAW files are Ga_d, As_GW, C, O and H. Each energy is the difference of two self-consistent total energies, with and without the hole (ΔSCF). The hole is spherical and has no spin, and the rest of the core is frozen. The runs have no spin. The electron leaves the slab. Our own classical correction turns the thin slab, with a hole in every cell, into a thick solid with one hole. It treats the hole as a charge in a layered dielectric (after Komsa and Pasquarello, Phys. Rev. Lett. 110, 095505, 2013), whose permittivity is the slab's own answer to a field in r²SCAN. With a hole the bands' fillings are held, with few or no empty bands, so VASP's warnings of too few bands and of their order are expected. The energy is minimised until a step gains under 3 meV, or for at most 16 steps (twice, if those still gain over 30), in PBEsol from the ground state's orbitals, and then in each other functional from the last one's. That aims at the state which grows out of the ground state, though where the hole pulls an empty level down, electrons can drift into it. HSE06 took one point of that mesh, plus r²SCAN's change from there to the whole mesh. Charges are Bader's, from critic2, and count the hole's own. They're only a rough guide to a shift, since a hole makes its atom's basin swell, and the border between two atoms of one element moves easily. So a species' gain of Bader electrons overstates what the hole draws from the slab, most of all where its atom is bonded to the surface. A bond here is a distance within about 0.4 Å of the sum of two covalent radii.", "scale": "The calculation gives only differences, so each functional is made to match one measured line of each element, which no shift depends on: O 1s at 539.9 eV in H2O gas (as given by Ozaki et al., 2016); C 1s at 290.84 eV in CH4 gas (as given by Wang and Chong, 2025); Ga 2p3/2 at 1116.4 eV from the Fermi level in gallium (as given by the X-Ray Data Booklet), with HSE06 made to match r²SCAN on GaMe3 gas instead; As 3d5/2 at 41.7 eV from the Fermi level in arsenic (as given by the X-Ray Data Booklet), with HSE06 made to match r²SCAN on AsH3 gas instead. ", "known_errors": "Our lab check was on bare and ended faces of Si, Ge, diamond and SiC, small organic molecules on Si and Ge, and bare III–V faces. r²SCAN missed 31 measured shifts between two lines of one element in one sample by 0.12 eV on average, or 25% of their mean size (HSE06 by 0.12 eV and PBEsol by 0.14 eV), and by 0.6 at most, and had the right sign in 24 of the 25 of 0.2 eV or more. It missed 6 distances between lines of unlike elements by 0.17 eV on average, or 0.06% (HSE06 by 0.16 eV and PBEsol by 0.24 eV), and by 0.3 at most. In a change of those from one species or surface to another it missed by 0.23 eV, or 25% of the changes' mean size. That met our own marks. It had no case like this one, with such a species on this sort of substrate, so these values' errors may be larger. The scale of Ga and As is set in a metallic crystal, and carries over to other materials less well. On such scales r²SCAN's binding energies of gases were off from measurements by -0.1 to +0.1 eV for Sn, -1.2 to -0.3 eV for Ti, -1.1 to -0.3 eV for Cr, +0.3 to +0.4 eV for Fe and +0.2 to +0.9 eV for Co (at most 0.3%), and no other element was tested. A distance between such a line and another element's has that error too, and shifts between like compounds should be surer. On the molecules by which we chose the PAW files, r²SCAN's shifts differed on average from those of all-electron PySCF, whose whole core relaxes, by 0.03 eV for O (2%; 8 molecules; 0.05 eV in the final-state part alone), 0.05 eV for C (1%; 10 molecules; 0.03 eV in the final-state part alone), 0.04 eV for Ga (2%; 4 molecules; 0.29 eV in the final-state part alone) and 0.07 eV for As (3%; 3 molecules; 0.03 eV in the final-state part alone). In tests on a few insulators and semiconductors, a line moved by 0.03 eV on average and 0.16 at most with the holes twice as far apart, at the same coverage (21 holes, in PBEsol); by 0.03 eV on average and 0.10 at most with a thicker slab (9 holes, in PBEsol); by 0.01 eV on average and 0.08 at most with a finer k-mesh (15 holes, in PBEsol); by 0.03 eV on average and 0.13 at most with a cutoff of 600 eV and exact projectors (9 holes, in r²SCAN). Between our thin slabs of one compound, the distance of the substrate's own lines from each other varies by up to about 0.4 eV (0.7 in SrTiO₃). No shift of a surface species from a free molecule was checked against measurements, and such a one also has the error of the face's vacuum level. The lines are for this coverage, and include the field of the species in the other cells. In three PBEsol tests outside metals, a quarter of the coverage moved a line by 0.14 to 0.37 eV, or 14 to 27% of the species' change to the vacuum level. A line also depends on its structure: bonds 0.02 Å shorter moved one molecule's Hf 4f by 0.22 eV.", "substrate": {"about": "Its own lines are of a hole on one atom near the clean slab's middle, which is only 4 Å under its outermost atoms, moved by their initial-state shifts to the mean of that element's atoms there.", "binding_energy_eV": {"Ga 2p3/2": {"r²SCAN": 1121.82, "HSE06": 1121.84, "PBEsol": 1121.66}, "As 3d5/2": {"r²SCAN": 45.7, "HSE06": 45.74, "PBEsol": 45.76}}, "electronic_permittivity_in_the_slab's_middle_in_r²SCAN": 11.9, "change_of_the_vacuum_level_from_the_clean_face's_in_r²SCAN_eV": -0.68}, "lines": [{"line": "O 1s", "atom": "O1", "which_is": "O in iPrOH, bonded to H and C, and to Ga of the surface", "atoms_like_it_with_itself": 1, "bond_lengths_ang": {"H": [0.98], "C": [1.47], "surface Ga": [2.06]}, "height_over_the_clean_face's_outermost_heavy_atom_ang": 1.0, "binding_energy_eV": {"r²SCAN": 538.24, "HSE06": 538.23, "PBEsol": 538.19}, "shifts": [{"from": "free iPrOH's O bonded to H and C", "eV": {"r²SCAN": -0.26, "HSE06": -0.27, "PBEsol": -0.37}, "initial-state_part_in_r²SCAN_eV": 2.35, "final-state_part_in_r²SCAN_eV": -2.61}], "in_r²SCAN": {"bader_charge_without_and_with_the_hole_e": [-1.22, -0.78], "species'_gain_of_bader_electrons_with_the_hole": 0.25, "correction_for_the_hole's_images_already_included_eV": 2.4}}, {"line": "C 1s", "atom": "C2", "which_is": "C in iPrOH, bonded to H, O and 2 C", "atoms_like_it_with_itself": 1, "bond_lengths_ang": {"H": [1.09], "O": [1.47], "C": [1.51, 1.51]}, "height_over_the_clean_face's_outermost_heavy_atom_ang": 2.5, "binding_energy_eV": {"r²SCAN": 292.0, "HSE06": 292.06, "PBEsol": 291.94}, "shifts": [{"from": "free iPrOH's C bonded to H, O and 2 C", "eV": {"r²SCAN": -0.26, "HSE06": -0.24, "PBEsol": -0.36}, "initial-state_part_in_r²SCAN_eV": 1.43, "final-state_part_in_r²SCAN_eV": -1.69}], "in_r²SCAN": {"bader_charge_without_and_with_the_hole_e": [0.4, -0.62], "species'_gain_of_bader_electrons_with_the_hole": 0.17, "correction_for_the_hole's_images_already_included_eV": 2.64}}, {"line": "C 1s", "atom": "C3", "which_is": "C in iPrOH, bonded to 3 H and C", "atoms_like_it_with_itself": 2, "bond_lengths_ang": {"H": [1.09, 1.09, 1.09], "C": [1.51]}, "height_over_the_clean_face's_outermost_heavy_atom_ang": 3.2, "binding_energy_eV": {"r²SCAN": 290.24, "HSE06": 290.23, "PBEsol": 290.18}, "shifts": [{"from": "free iPrOH's C bonded to 3 H and C (the mean of 2 such atoms, at 290.64 eV in r²SCAN, which lie from 290.56 to 290.73)", "eV": {"r²SCAN": -0.41, "HSE06": -0.42, "PBEsol": -0.5}, "initial-state_part_in_r²SCAN_eV": 1.0, "final-state_part_in_r²SCAN_eV": -1.41}], "in_r²SCAN": {"bader_charge_without_and_with_the_hole_e": [0.03, -1.15], "species'_gain_of_bader_electrons_with_the_hole": 0.11, "range_of_the_like_atoms'_initial-state_shifts_from_this_one_eV": [0.0, 0.09], "correction_for_the_hole's_images_already_included_eV": 2.79}}, {"line": "Ga 2p3/2", "atom": "Ga4", "which_is": "surface Ga bonded to 3 As, and to O of the species", "atoms_like_it_with_itself": 1, "bond_lengths_ang": {"As": [2.43, 2.45, 2.45], "species O": [2.06]}, "height_over_the_clean_face's_outermost_heavy_atom_ang": -0.5, "binding_energy_eV": {"r²SCAN": 1121.99, "HSE06": 1122.02, "PBEsol": 1121.81}, "shifts": [{"from": "the substrate's own line", "eV": {"r²SCAN": 0.17, "HSE06": 0.18, "PBEsol": 0.16}, "initial-state_part_in_r²SCAN_eV": -0.2, "final-state_part_in_r²SCAN_eV": 0.37}], "in_r²SCAN": {"bader_charge_without_and_with_the_hole_e": [0.86, 0.83], "correction_for_the_hole's_images_already_included_eV": 2.13}}], "agreement_of_the_functionals": {"shifts_whose_sign_they_agree_on": 4, "shifts_whose_sign_they_disagree_on": 0, "their_mean_span": "0.09 eV, or 32% of the shifts' mean size"}, "clean_face's_top_atoms'_binding_energies_in_r²SCAN_eV": ["Ga bonded to 3 As, 0.7 Å deep: 1122.11"], "structure": {"about": "In Å, with z along the outward normal. The atoms with lines are numbered, and the rest of the species and the slab's nearest atoms follow.", "cell_ang": [[11.98, 0.0, 0.0], [0.0, 11.295, 0.0], [0.0, 0.0, 23.0]], "atoms": ["O1 0.00 0.00 0.00", "C2 -0.04 0.32 1.43", "C3 0.93 -0.59 2.15", "Ga4 0.09 1.40 -1.51", "C -1.46 0.22 1.94", "H 0.60 -1.63 2.07", "H 1.92 -0.51 1.72", "H 0.97 -0.33 3.21", "H 0.31 1.36 1.47", "H -2.12 0.90 1.39", "H -1.84 -0.80 1.83", "H -1.50 0.49 2.99", "H -0.54 -0.79 -0.19", "As 0.12 -0.24 -3.30", "As 2.09 2.73 -1.01", "As -1.88 2.78 -1.05", "As -1.84 -2.89 -1.07", "Ga -1.86 -1.66 -3.24", "As 2.14 -2.89 -1.04"]}, "run_times": ["the ground state of a slab in VASP, in PBEsol and then r²SCAN, with its answer to a field (72 atoms): 862 s on 16 vCPUs (Intel Xeon).", "the ground state of a slab in VASP, in PBEsol and then r²SCAN and then HSE06 (72 atoms): 1,257 s on 16 vCPUs (AMD EPYC).", "a core hole of a slab in VASP, in PBEsol and then r²SCAN, 4 runs (72 atoms): 346 to 508 s each on 16 vCPUs (AMD EPYC, Intel Xeon).", "a core hole of a slab in VASP, in PBEsol and then r²SCAN and then HSE06, 4 runs (72 atoms): 688 to 918 s each on 16 vCPUs (AMD EPYC, Intel Xeon)."]}